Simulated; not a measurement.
{"formula": "La4CoC", "space_group": "P2/m", "property": "plasma frequency and Fermi velocity", "method": {"name": "r²SCAN+rVV10", "program": "The DFT code and BoltzTraP2 26.3.1", "known_error": "In our tests on 28 metals, its plasma frequencies missed the measured ones by 13% in the median and were mostly too high, most of all in the magnets Fe and FeSn, at 1.7 and 2.6 times the measured."}, "notes": ["BoltzTraP2 interpolated the bands from 1200 irreducible k-points. The sums over the Fermi surface are at 300 K, without spin–orbit coupling. The plasma frequency is Drude's, unscreened. All electrons are taken to have one mean free path λ, which isn't calculated. Correlations that make electrons heavier are left out.", "These are the figures of the magnetic order that is given, and can change much with that order.", "The remaining notes are on the crystal's structure and ground state.", "r²SCAN puts the magnetic metals Cr, Fe and Co too low in energy beside many of their compounds, so one that has been made can seem unstable, most of all where that element is among its competing phases."], "caution": "The crystal's structure or ground state is in some doubt; see the notes after the results.", "structure": {"cell": {"a": 6.838, "b": 3.874, "c": 6.701, "beta": 101.06}, "sites": [["La", "2m", 0.2098, 0, 0.3537], ["La", "2n", 0.2335, 0.5, 0.8322], ["Co", "1a", 0, 0, 0], ["C", "1f", 0, 0.5, 0.5]], "relaxed_in": "r²SCAN+rVV10", "starting_structure": "a calculated one from the Alexandria database"}, "values": {"plasma_frequency_eV": 1.64, "rms_fermi_velocity_1e5_m_per_s": 2.52, "resistivity_times_mean_free_path_1e-16_ohm_m2": 49.6, "lowest_plasma_frequency_eV": 1.2, "highest_plasma_frequency_eV": 2.17, "resistivity_times_mean_free_path_along_best_axis_1e-16_ohm_m2": 30.0, "resistivity_times_mean_free_path_along_worst_axis_1e-16_ohm_m2": 91.0}, "ground_state": {"method": "r²SCAN+rVV10", "program": "dft", "energy_above_hull_meV_per_atom": 86, "magnetic_order": "antiferromagnetic"}, "notes_on_the_results": {"notes": ["The plasma frequency is 2.17 eV along b, 1.40 at 4° from [10−1] and 1.20 at 3° from [101], with a root mean square of 1.64. On their own k-mesh, these sums have 0.47 states per eV and atom at the Fermi level.", "The resistivity times λ is 30.0 × 10⁻¹⁶ Ω m² along b, 62.1 at 9° from [10−1] and 91.0 at 8° from [101], with a harmonic mean of 49.6.", "The remaining notes are on the crystal's structure and ground state.", "The crystal's strongest bonds, judged by their lengths, formed layers before its relaxation, and now form a three-dimensional network.", "Each spin is spread over several atoms or lies between them. The spin density's absolute value adds up to 1.52 μB per formula unit, and the moments within atomic spheres, without their signs, to 0.25. The state that counts as parallel spins has a net moment of 0.03 μB per formula unit, though part of that state's own spin density is opposed, so that its absolute value adds up to 0.71. DFT often gives a metal weak moments that the real one lacks, so this one's may not be real."]}, "run_times": {"this_property": ["r²SCAN+rVV10 single point with band energies (12 atoms, 252 k-points, bands at 65 k-points, spin-polarised): 3.4 min on 4 vCPUs (Intel Xeon).", "r²SCAN+rVV10 single point with band energies, 7 runs (12 atoms, 252 k-points, spin-polarised): from 88 s to 3.8 min (both of those: bands at 320 k-points) on 16 vCPUs (Intel Xeon), summing to 18 min.", "BoltzTraP2, band interpolation and Boltzmann transport, 4 runs (12 atoms, 14 bands): from 5 s (171 irreducible k-points) to 14 s (1,200 irreducible k-points) on 4 vCPUs, summing to 32 s.", "Together these used 5.1 vCPU-hours."]}}